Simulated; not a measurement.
{"material": "amorphous SiO₂/largely crystalline HfO₂ with an oxide layer of 75% Lu and 25% V", "family": "dipole layers between amorphous silica and largely crystalline hafnia", "design": {"dopant": "Lu", "codopant": "V", "share": 25}, "added_cations_1e14_per_cm2": {"Lu": 5.44, "V": 1.81}, "method": "Learned potentials made this structure. NEP89 quenched the two films, and PET-MAD relaxed them, and then, with every mass set to 25 u, melted the middle of the stack at 5000 K, held it at 3200 K for 4.5 ps, cooled it to 1400 K in 9 ps and then to 100 K, and relaxed it. r²SCAN at 500 eV (PAW, Γ point, dipole correction) then relaxed it for up to 12 steps, towards 0.12 eV/Å. Atoms tagged 0 stayed where the potentials put them, and those tagged 2 moved as one body. The undoped stacks' and crystalline oxides' values were calculated beforehand in the DFT code, with the same PAW files. A threshold shift is the vacuum step of a blank, which is the same stack with a layer of HfO₂, less this stack's.", "check_against_measurements": "This method missed its check: for six elements, differences between mean shifts were 0.32 V off, where 0.25 was allowed and predicting no change gives 0.44. That supports a large change's direction, and not its size. The other quantities are unchecked. No measured shift was compared for Lu. No measured shift was compared for V.", "limits": "There is no silicon channel, gate metal or fixed charge, and the layer was put at the interface by hand. The potentials have no explicit long-range electrostatics. PET-MAD's energies favour large dipoles more than r²SCAN's do, so it probably exaggerates differences between layers. The slab's free faces can set its gap. The melt's height is fixed by an assumed volume for each oxide, which the added thickness mostly repeats.", "note": "This is one small glass. Its step scatters from glass to glass by 0.6 to 1.2 V, depending on the layer, so only the mean of many is a prediction. A state's shares are as the DFT code divides it among the atoms, and another division would give other shares.", "zero_of_the_shifts": "The blank only adds HfO₂ to HfO₂, which should shift nothing, yet its vacuum step lies 0.26 ± 0.05 V from that of the stack with no layer, for an unknown cause. So the zero of these shifts is unsure by about that much, and those from the blank were mostly more negative than the measured ones. This layer's mean shift is negative from the blank and positive from the stack with no layer, so the calculation doesn't show which way it moves a threshold.", "threshold_shift_of_all_cells_V": {"mean": -0.107, "standard_error": 0.081, "cells": 127, "mean_from_the_stack_with_no_layer": 0.166}, "r2SCAN": {"vacuum_step_hafnia_less_silica_eV": -1.341, "slab_gap_eV": 2.706, "highest_filled_state_shares": {"O": 0.89, "Si": 0.01, "Hf": 0.02, "Lu": 0.07, "V": 0.01}, "lowest_empty_state_shares": {"O": 0.28, "Si": 0.01, "Hf": 0.0, "Lu": 0.02, "V": 0.7}, "threshold_shift_V": 0.315, "largest_force_left_eV_per_angstrom": 0.077, "dopants": {"Lu": {"effective_coordination_number": 5.73, "oxygen_bond_angstrom": 2.228, "share_of_its_oxygens_on_Si": 0.46, "share_of_its_oxygens_on_Hf": 0.43}, "V": {"effective_coordination_number": 3.73, "oxygen_bond_angstrom": 1.705, "share_of_its_oxygens_on_Si": 0.38, "share_of_its_oxygens_on_Hf": 0.0}}, "Si_O_Si_bridges": 42, "oxygens_on_one_Si": 12, "O_O_bonds": 0}, "structure_from_the_learned_potentials": {"cell_angstrom": [10.5, 10.5, 29.0], "elements": "O Si O Si O O O O O O Si O Si O O O O Si O Si O O O Si O O Si O O O O Si Si Si O O Si O Si O O O O O O O Si Si Si O Si O Si Si O Si O O O O Si O Si Si O O O O O O Si O O Hf O O O O O O O Hf O O Hf O O Hf Hf Hf Hf O O O O O Hf O O O O O Hf O Hf Hf Hf O Hf O Hf Hf O O O Hf O Hf Hf O O O O Hf O O O O O O Hf O O Hf O O Hf O O Hf Hf O O O O Lu Lu O O O O Lu V Lu O Lu O O O V O Lu O O O O", "tags": "1000110001011011010110111001100111110001110011100010011110000100000001001121121222111222111222112121122121211221121121122122122221122211211222111111111111111111111111", "positions_angstrom": [[0.865, 3.638, 9.72], [8.499, 0.38, 6.371], [6.005, 5.307, 7.964], [9.253, 5.872, 6.906], [6.624, 2.3, 11.84], [6.776, 4.057, 10.044], [2.183, 1.842, 8.152], [8.112, 10.235, 7.814], [0.698, 2.908, 6.232], [6.3, 9.164, 9.508], [9.8, 2.844, 7.079], [9.592, 5.316, 10.425], [0.999, 2.097, 9.193], [5.594, 0.103, 7.345], [2.959, 3.013, 11.449], [8.481, 0.466, 11.717], [1.512, 9.627, 7.821], [6.444, 8.035, 10.69], [10.091, 1.973, 8.415], [9.156, 6.778, 9.847], [4.242, 4.04, 9.462], [7.318, 10.379, 5.359], [6.96, 1.152, 9.543], [3.698, 4.378, 10.924], [6.741, 8.549, 12.175], [7.854, 5.862, 6.074], [1.434, 7.113, 6.057], [9.445, 9.287, 13.396], [2.797, 8.21, 9.784], [1.994, 0.681, 5.792], [9.397, 4.352, 7.445], [3.057, 4.432, 15.664], [8.772, 0.299, 13.313], [1.599, 2.169, 11.844], [9.15, 6.768, 13.136], [5.101, 7.126, 10.527], [5.011, 2.874, 6.156], [5.503, 6.865, 5.856], [4.252, 7.87, 5.864], [7.645, 7.037, 10.27], [3.444, 7.944, 12.397], [1.172, 1.246, 10.567], [9.069, 6.907, 8.17], [4.816, 9.271, 5.148], [10.154, 7.756, 10.757], [2.923, 5.772, 10.986], [6.537, 3.93, 11.655], [2.5, 8.381, 8.212], [2.096, 2.129, 6.548], [8.59, 2.023, 6.349], [3.546, 7.329, 10.955], [5.71, 4.23, 5.575], [5.738, 3.947, 8.84], [10.103, 3.852, 10.757], [8.928, 2.753, 10.631], [7.764, 1.626, 10.86], [1.94, 1.46, 13.203], [1.685, 7.072, 7.677], [0.053, 6.23, 5.938], [9.991, 10.393, 6.065], [1.025, 9.971, 6.291], [7.555, 4.677, 12.577], [6.66, 10.376, 8.527], [6.28, 5.552, 6.363], [3.852, 8.416, 7.331], [5.303, 1.534, 5.274], [3.381, 3.003, 6.122], [5.571, 2.79, 7.701], [1.128, 8.597, 5.462], [3.84, 8.475, 16.434], [5.718, 0.02, 5.722], [2.946, 6.941, 5.371], [5.972, 3.112, 14.431], [7.63, 9.364, 18.067], [6.143, 9.228, 22.032], [5.795, 8.176, 18.442], [0.907, 0.495, 20.121], [6.14, 3.982, 22.033], [9.222, 0.0, 17.978], [7.893, 3.656, 23.844], [7.893, 8.907, 23.845], [4.391, 5.096, 22.327], [6.045, 5.544, 18.054], [0.81, 5.238, 20.169], [9.535, 1.124, 19.556], [9.642, 9.23, 22.029], [0.899, 1.213, 23.792], [7.891, 10.344, 22.319], [0.887, 4.326, 18.192], [2.756, 1.335, 19.712], [8.036, 3.912, 18.386], [9.645, 1.255, 21.838], [4.393, 1.213, 23.791], [2.639, 3.983, 22.034], [4.128, 3.666, 16.667], [7.763, 10.499, 20.152], [4.393, 10.343, 22.32], [4.479, 0.103, 20.16], [0.89, 3.653, 23.852], [5.263, 8.534, 14.357], [4.836, 0.746, 14.962], [6.142, 6.506, 21.842], [2.641, 7.759, 23.423], [7.822, 5.295, 20.134], [2.641, 2.506, 23.419], [4.233, 4.113, 18.734], [9.642, 2.509, 23.42], [6.012, 3.019, 18.374], [7.649, 4.368, 14.612], [0.888, 8.906, 23.846], [0.892, 5.094, 22.326], [9.652, 6.616, 19.732], [4.401, 2.646, 20.135], [2.644, 1.26, 21.832], [7.944, 2.486, 19.812], [2.395, 6.823, 19.758], [4.388, 3.654, 23.847], [6.278, 6.656, 19.7], [4.22, 9.551, 18.055], [9.645, 3.978, 22.033], [7.885, 1.216, 23.789], [9.561, 5.398, 18.106], [0.898, 6.466, 23.796], [0.891, 10.346, 22.318], [4.824, 0.26, 12.483], [2.646, 6.509, 21.839], [2.64, 9.234, 22.037], [9.642, 6.505, 21.842], [7.894, 6.465, 23.797], [6.885, 6.144, 15.01], [6.11, 1.456, 19.752], [6.14, 1.256, 21.833], [4.393, 8.903, 23.845], [6.143, 7.757, 23.424], [7.669, 3.378, 16.488], [9.979, 2.848, 18.429], [9.642, 7.762, 23.421], [4.447, 5.588, 20.184], [6.103, 0.325, 17.906], [6.14, 2.508, 23.417], [7.894, 5.095, 22.324], [4.392, 6.463, 23.801], [3.18, 0.708, 17.892], [2.313, 3.127, 18.919], [0.671, 7.756, 19.425], [4.28, 2.33, 13.337], [0.52, 2.969, 14.449], [9.564, 1.429, 14.058], [2.674, 5.569, 18.224], [8.074, 7.805, 19.372], [2.866, 3.612, 14.285], [5.811, 2.22, 16.359], [5.555, 10.163, 13.827], [5.581, 7.058, 16.467], [4.964, 4.29, 11.989], [7.56, 7.987, 14.11], [3.342, 8.406, 19.351], [7.382, 8.469, 16.304], [0.431, 3.362, 12.148], [10.216, 7.867, 12.589], [1.507, 4.182, 16.249], [3.101, 7.765, 14.418], [1.093, 7.629, 13.487], [9.569, 4.34, 14.628], [3.612, 5.939, 15.372], [7.322, 10.438, 14.058]]}, "structure_after_r2SCAN": {"cell_angstrom": [10.5, 10.5, 29.0], "elements": "O Si O Si O O O O O O Si O Si O O O O Si O Si O O O Si O O Si O O O O Si Si Si O O Si O Si O O O O O O O Si Si Si O Si O Si Si O Si O O O O Si O Si Si O O O O O O Si O O Hf O O O O O O O Hf O O Hf O O Hf Hf Hf Hf O O O O O Hf O O O O O Hf O Hf Hf Hf O Hf O Hf Hf O O O Hf O Hf Hf O O O O Hf O O O O O O Hf O O Hf O O Hf O O Hf Hf O O O O Lu Lu O O O O Lu V Lu O Lu O O O V O Lu O O O O", "tags": "1000110001011011010110111001100111110001110011100010011110000100000001001121121222111222111222112121122121211221121121122122122221122211211222111111111111111111111111", "positions_angstrom": [[0.822, 3.68, 9.673], [8.499, 0.38, 6.371], [6.005, 5.307, 7.964], [9.253, 5.872, 6.906], [6.642, 2.371, 11.876], [6.714, 4.094, 10.079], [2.183, 1.842, 8.152], [8.112, 10.235, 7.814], [0.698, 2.908, 6.232], [6.258, 9.159, 9.478], [9.8, 2.844, 7.079], [9.549, 5.386, 10.422], [0.992, 2.121, 9.188], [5.594, 0.103, 7.345], [2.796, 3.1, 11.436], [8.45, 0.548, 11.71], [1.512, 9.627, 7.821], [6.354, 8.026, 10.659], [10.091, 1.973, 8.415], [9.038, 6.818, 9.839], [4.208, 4.031, 9.419], [7.318, 10.379, 5.359], [6.919, 1.163, 9.545], [3.596, 4.399, 10.844], [6.645, 8.566, 12.126], [7.854, 5.862, 6.074], [1.434, 7.113, 6.057], [9.19, 9.417, 13.51], [2.741, 8.256, 9.786], [1.994, 0.681, 5.792], [9.397, 4.352, 7.445], [2.614, 4.75, 15.662], [8.577, 0.44, 13.33], [1.447, 2.249, 11.862], [8.861, 6.913, 13.219], [4.995, 7.141, 10.544], [5.011, 2.874, 6.156], [5.503, 6.865, 5.856], [4.252, 7.87, 5.864], [7.501, 6.987, 10.192], [3.261, 7.941, 12.384], [1.096, 1.3, 10.586], [9.069, 6.907, 8.17], [4.816, 9.271, 5.148], [9.905, 7.87, 10.792], [2.82, 5.791, 10.895], [6.425, 3.98, 11.683], [2.5, 8.381, 8.212], [2.096, 2.129, 6.548], [8.59, 2.023, 6.349], [3.441, 7.338, 10.948], [5.71, 4.23, 5.575], [5.738, 3.947, 8.84], [10.033, 3.906, 10.676], [8.865, 2.813, 10.523], [7.723, 1.691, 10.841], [1.783, 1.612, 13.257], [1.685, 7.072, 7.677], [0.053, 6.23, 5.938], [9.991, 10.393, 6.065], [1.025, 9.971, 6.291], [7.314, 4.843, 12.625], [6.66, 10.376, 8.527], [6.28, 5.552, 6.363], [3.852, 8.416, 7.331], [5.303, 1.534, 5.274], [3.381, 3.003, 6.122], [5.571, 2.79, 7.701], [1.128, 8.597, 5.462], [3.426, 8.838, 16.382], [5.718, 0.02, 5.722], [2.946, 6.941, 5.371], [5.645, 3.384, 14.467], [7.076, 9.736, 18.101], [5.521, 9.593, 22.041], [5.268, 8.564, 18.448], [0.293, 0.843, 20.155], [5.518, 4.346, 22.043], [8.631, 0.422, 17.983], [7.271, 4.02, 23.854], [7.271, 9.272, 23.854], [3.769, 5.461, 22.336], [5.457, 5.93, 18.08], [0.217, 5.584, 20.165], [8.94, 1.499, 19.587], [9.02, 9.594, 22.038], [0.277, 1.578, 23.801], [7.269, 10.709, 22.328], [0.326, 4.684, 18.156], [2.134, 1.666, 19.703], [7.495, 4.281, 18.484], [9.023, 1.62, 21.847], [3.771, 1.578, 23.8], [2.017, 4.347, 22.043], [3.648, 3.974, 16.684], [7.151, 10.853, 20.161], [3.771, 10.708, 22.329], [3.865, 0.452, 20.151], [0.268, 4.018, 23.861], [4.974, 8.833, 14.325], [4.526, 1.035, 15.06], [5.52, 6.87, 21.851], [2.019, 8.124, 23.433], [7.225, 5.673, 20.154], [2.019, 2.871, 23.428], [3.645, 4.458, 18.75], [9.02, 2.874, 23.429], [5.468, 3.411, 18.45], [7.282, 4.653, 14.664], [0.266, 9.271, 23.855], [0.27, 5.459, 22.336], [9.087, 6.982, 19.741], [3.782, 2.98, 20.125], [2.022, 1.624, 21.841], [7.354, 2.842, 19.887], [1.814, 7.16, 19.77], [3.766, 4.018, 23.857], [5.677, 7.038, 19.708], [3.659, 9.898, 18.037], [9.023, 4.343, 22.042], [7.263, 1.581, 23.798], [9.001, 5.769, 18.109], [0.276, 6.831, 23.805], [0.269, 10.71, 22.328], [4.577, 0.55, 12.558], [2.025, 6.874, 21.849], [2.018, 9.599, 22.046], [9.02, 6.87, 21.851], [7.272, 6.83, 23.806], [6.521, 6.436, 15.063], [5.515, 1.813, 19.778], [5.518, 1.621, 21.842], [3.771, 9.268, 23.854], [5.521, 8.122, 23.433], [7.188, 3.763, 16.581], [9.408, 3.232, 18.522], [9.02, 8.126, 23.43], [3.847, 5.923, 20.198], [5.516, 0.707, 17.917], [5.518, 2.873, 23.426], [7.272, 5.46, 22.334], [3.77, 6.828, 23.81], [2.449, 0.932, 17.909], [1.723, 3.454, 18.878], [0.106, 8.126, 19.461], [3.95, 2.604, 13.41], [0.228, 3.181, 14.436], [9.383, 1.56, 14.072], [2.08, 5.908, 18.231], [7.51, 8.162, 19.387], [2.498, 3.925, 14.276], [5.381, 2.587, 16.441], [5.28, 10.486, 13.924], [5.161, 7.412, 16.468], [4.823, 4.282, 11.949], [7.253, 8.227, 14.14], [2.848, 8.667, 19.312], [6.926, 8.818, 16.346], [0.275, 3.444, 12.111], [9.901, 8.002, 12.612], [1.069, 4.488, 16.233], [2.77, 8.064, 14.375], [0.823, 7.777, 13.439], [9.196, 4.439, 14.706], [3.184, 6.255, 15.41], [7.069, 10.666, 14.004]]}, "run_times": ["melt and quench of 2 cells with the learned potential PET-MAD, 64 runs (166 atoms): 2,154 to 5,784 s each on 4 vCPUs (AMD EPYC, Intel Xeon).", "r²SCAN relaxation, 128 runs (166 atoms): 105 to 1,331 s each on 16 vCPUs (AMD EPYC, Intel Xeon).", "HSE06 single point, 4 runs (166 atoms): 448 to 877 s each on 16 vCPUs (AMD EPYC, Intel Xeon)."]}